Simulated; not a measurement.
{"formula": "Sc4CoPt2Zn", "space_group": "R-3m", "property": "Bader charges", "method": {"name": "r²SCAN, with Bader's analysis of the density", "program": "our DFT code", "known_error": "In our tests on over 100 crystals, our DFT code's and VASP's mean charges of an element differed by 0.01 e in the median, and by about 0.3 e at most, in perchlorates, where our DFT code's match a calculation with all the electrons."}, "notes": ["A Bader charge is not an oxidation state: in a salt it's usually smaller, and in an alloy it also counts how the atoms share the space.", "Our own script averages the atoms' charges, and gives any maximum of the density on a bond between two like atoms of a non-metal or metalloid to those atoms.", "Electrons between the atoms, as in an electride, count as an atom's unless the density has a maximum there.", "The values leave out spin–orbit coupling.", "The remaining notes are on the crystal's structure and ground state.", "r²SCAN puts the magnetic metals Cr, Fe and Co too low in energy beside many of their compounds, so one that has been made can seem unstable, most of all where that element is among its competing phases.", "r²SCAN can give a metal moments that are too large, or that the real one lacks, and can choose the wrong order."], "structure": {"cell": {"a": 4.611, "c": 22.648}, "sites": [["Sc", "6c", 0, 0, 0.122], ["Sc", "6c", 0, 0, 0.3725], ["Co", "3a", 0, 0, 0], ["Pt", "6c", 0, 0, 0.2497], ["Zn", "3b", 0, 0, 0.5]], "relaxed_in": "r²SCAN", "starting_structure": "a calculated one from the Alexandria database"}, "values": {"mean_charges_e": {"Sc": 1.59, "Co": -0.95, "Pt": -2.33, "Zn": -0.73}, "mean_basin_volumes_Å3": {"Sc": 10.6, "Co": 19.2, "Pt": 29.0, "Zn": 19.3}}, "ground_state": {"method": "r²SCAN", "program": "our DFT code", "energy_above_hull_meV_per_atom": 5, "magnetic_order": "antiferromagnetic"}, "run_times": {"this_property": ["Our DFT code, r²SCAN single point with Bader charges (16 atoms, 432 k-points, spin-polarised): 88 s on 16 vCPUs (AMD EPYC)."]}}